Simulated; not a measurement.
{"formula": "CdIBr", "space_group": "P3m1", "property": "spin–orbit splittings at the band edges", "method": {"name": "r²SCAN with spin–orbit coupling", "program": "dft", "known_error": "In our tests on 11 semiconductors with no atom heavier than tellurium, r²SCAN's split-off energies were typically 5% under the measured ones (in Carrier and Wei, arXiv:cond-mat/0403409), while its gaps are usually too narrow, and its spin splittings have had only one test against measurement (Sakano et al., arXiv:1205.3005)."}, "notes": ["The bands, and so the gap, were made self-consistent with spin–orbit coupling, with no atom moved.", "The remaining notes are on the crystal's structure and ground state.", "The gap of a halide in r²SCAN+rVV10 is typically 25 to 35% too narrow, by our tests.", "With spin–orbit coupling a gap in r²SCAN+rVV10 is usually too narrow, so it needn't be nearer the real one than the gap without."], "values": {"r²SCAN_gap_without_the_coupling_eV": 2.73, "r²SCAN_gap_with_the_coupling_eV": 2.4, "valence_top_at": "A", "conduction_bottom_at": "Γ", "valence_spin_splitting_meV": 0, "valence_spin_splitting_coefficient_α_eV_Å": "under 0.05", "conduction_spin_splitting_meV": 0, "conduction_spin_splitting_coefficient_α_eV_Å": 0.22}, "structure": {"cell": {"a": 4.128, "c": 6.564}, "sites": [["Cd", "1a", 0, 0, 0], ["I", "1b", "1/3", "2/3", 0.2672], ["Br", "1c", "2/3", "1/3", 0.7687]], "relaxed_in": "r²SCAN+rVV10", "starting_structure": "a calculated one from the Alexandria database"}, "ground_state": {"method": "r²SCAN+rVV10", "program": "dft", "energy_above_hull_meV_per_atom": 16, "magnetic_order": "none"}, "notes_on_the_results": {"notes": ["Without the coupling, neither edge is a threefold level that lies clear of the other bands, so no split-off energy is given.", "Spins at the valence edge: the band's two branches lie within 1 meV of each other. Near A they have no splitting that is linear in k, or one with a coefficient under 0.05 eV Å.", "Spins at the conduction edge: the band's two branches lie within 1 meV of each other. Near Γ they part by 2αk, with a linear coefficient α of 0.22 eV Å across [0 0 1] and next to nothing along it. The spins circle round the point at right angles to k, in Rashba's pattern. Their component along any one axis makes up at most 50% of their squared length, with each direction of k weighted by its splitting squared. Rashba's pattern makes up 100% of the spins' squared length, with the same weights.", "The remaining notes are on the crystal's structure and ground state.", "Another structure of this formula, one from Alexandria in space group P2_1/m, lies 8 meV per atom below the crystal."]}, "run_times": {"this_property": ["r²SCAN single point, 2 runs (3 atoms): 3 s (144 k-points) and 8 s (450 k-points) on 4 vCPUs.", "r²SCAN single point with band energies, 2 runs (3 atoms, 144 k-points): 4 s (bands at 17 k-points) and 10 s (bands at 103 k-points) on 4 vCPUs (Intel Xeon).", "r²SCAN+SOC single point with band energies (3 atoms, 144 k-points, with a search for the band edges over many further k-points): 19 s on 4 vCPUs (Intel Xeon).", "Together these used 2.9 vCPU-minutes."]}}